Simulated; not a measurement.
{"formula": "Sr5PbO6", "space_group": "C2/m", "property": "spin–orbit splittings at the band edges", "method": {"name": "r²SCAN with spin–orbit coupling", "program": "dft", "known_error": "In our tests on 11 semiconductors with no atom heavier than tellurium, r²SCAN's split-off energies were typically 5% under the measured ones (in Carrier and Wei, arXiv:cond-mat/0403409), while its gaps are usually too narrow, and its spin splittings have had only one test against measurement (Sakano et al., arXiv:1205.3005)."}, "notes": ["The bands, and so the gap, were made self-consistent with spin–orbit coupling, with no atom moved.", "The crystal has an inversion, which with time reversal keeps every level twofold, so no band's spins are split.", "Coordinates of k are in the reciprocal axes of the conventional cell.", "The remaining notes are on the crystal's structure and ground state.", "The gap in r²SCAN is typically 20 to 30% too narrow, by our tests.", "With spin–orbit coupling a gap in r²SCAN is usually too narrow, so it needn't be nearer the real one than the gap without."], "values": {"r²SCAN_gap_without_the_coupling_eV": 3.45, "r²SCAN_gap_with_the_coupling_eV": 3.13, "valence_top_at": "zone-boundary point k = (0, 0, 0.5)", "conduction_bottom_at": "zone-boundary point k = (0, 0, 0.5)", "valence_spin_splitting_meV": 0, "valence_spin_splitting_coefficient_α_eV_Å": 0, "conduction_spin_splitting_meV": 0, "conduction_spin_splitting_coefficient_α_eV_Å": 0}, "structure": {"cell": {"a": 6.33, "b": 10.96, "c": 6.326, "beta": 109.49}, "sites": [["Sr", "2a", 0, 0, 0], ["Sr", "4g", 0, 0.335, 0], ["Sr", "4h", 0, 0.167, 0.5], ["Pb", "2d", 0, 0.5, 0.5], ["O", "4i", 0.2442, 0, 0.7546], ["O", "8j", 0.2451, 0.1704, 0.2461]], "relaxed_in": "r²SCAN", "starting_structure": "a calculated one from the Alexandria database"}, "ground_state": {"method": "r²SCAN", "program": "dft", "energy_above_hull_meV_per_atom": 18, "magnetic_order": "none"}, "notes_on_the_results": {"notes": ["Without the coupling, neither edge is a threefold level that lies clear of the other bands, so no split-off energy is given."]}, "run_times": {"this_property": ["r²SCAN+SOC single point with band energies (12 atoms, 60 k-points, with a search for the band edges over many further k-points): 11 s on 16 vCPUs (AMD EPYC)."]}}